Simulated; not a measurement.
{"formula": "ZrAu4Zn3", "space_group": "R-3m", "property": "plasma frequency and Fermi velocity", "method": {"name": "r²SCAN", "program": "The DFT code and BoltzTraP2 26.3.1", "known_error": "In our tests on 28 metals, its plasma frequencies missed the measured ones by 13% in the median and were mostly too high, most of all in the magnets Fe and FeSn, at 1.7 and 2.6 times the measured."}, "notes": ["BoltzTraP2 interpolated the bands from 438 irreducible k-points. The sums over the Fermi surface are at 300 K, without spin–orbit coupling. The plasma frequency is Drude's, unscreened. All electrons are taken to have one mean free path λ, which isn't calculated. Correlations that make electrons heavier are left out."], "structure": {"cell": {"a": 4.406, "c": 24.207}, "sites": [["Zr", "3a", 0, 0, 0], ["Au", "6c", 0, 0, 0.1279], ["Au", "6c", 0, 0, 0.3888], ["Zn", "3b", 0, 0, 0.5], ["Zn", "6c", 0, 0, 0.2484]], "relaxed_in": "r²SCAN", "starting_structure": "a calculated one from the Alexandria database"}, "values": {"plasma_frequency_eV": 5.42, "rms_fermi_velocity_1e5_m_per_s": 6.92, "resistivity_times_mean_free_path_1e-16_ohm_m2": 12.1, "lowest_plasma_frequency_eV": 5.18, "highest_plasma_frequency_eV": 5.53, "resistivity_times_mean_free_path_along_best_axis_1e-16_ohm_m2": 11.7, "resistivity_times_mean_free_path_along_worst_axis_1e-16_ohm_m2": 12.8}, "ground_state": {"method": "r²SCAN", "program": "dft", "energy_above_hull_meV_per_atom": 35, "magnetic_order": "none"}, "notes_on_the_results": {"notes": ["The plasma frequency is 5.53 eV in the ab plane and 5.18 along c, with a root mean square of 5.42. On their own k-mesh, these sums have 0.40 states per eV and atom at the Fermi level.", "The resistivity times λ is 11.7 × 10⁻¹⁶ Ω m² in the ab plane and 12.8 along c, with a harmonic mean of 12.1."]}, "run_times": {"this_property": ["r²SCAN single point with band energies (8 atoms, 392 k-points, bands at 66 k-points): 12 s on 4 vCPUs (AMD EPYC).", "r²SCAN single point with band energies, 4 runs (8 atoms, 392 k-points): from 8 s (bands at 169 k-points) to 19 s (bands at 320 k-points) on 16 vCPUs (AMD EPYC), summing to 59 s.", "BoltzTraP2, band interpolation and Boltzmann transport, 3 runs (8 atoms, 6 bands): from 10 s (438 irreducible k-points) to 11 s (169 irreducible k-points) on 4 vCPUs (AMD EPYC), summing to 32 s.", "Together these used 19 vCPU-minutes."]}}